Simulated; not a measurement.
{"formula": "Ba4SnS5", "space_group": "I4", "property": "second-order optical susceptibility", "method": {"name": "r²SCAN perturbation theory to third order, for the electrons at low frequency with the ions held, on the structure from r²SCAN+rVV10", "program": "The DFT code, with our own scripts for the figures over directions", "known_error": "In our tests on 17 crystals with gaps over 1.5 eV in r²SCAN, a main entry was typically 15% from the one measured with infrared light and at worst 3 times it, in NaNO₂, and small entries were far rougher."}, "notes": ["The response has local fields but no excitons, and keeps r²SCAN's own gap, which is about 2.1 eV on its k-mesh, though a mesh can miss the band edges.", "d is half of χ⁽²⁾, in Voigt's notation with x, y and z along a, b and c. Symmetry, and Kleinman's at low frequency, gives the entries that aren't listed, and all change sign in the inverted crystal.", "A powder's d is Kurtz and Perry's root mean square over orientations, which ignores phase matching. The largest d is a size, without its sign.", "Miller's ratio is the powder's d over the cube of the mean linear susceptibility.", "Where a cation has a lone pair, as Pb, Bi and Sn can, r²SCAN can greatly overstate the polar distortion, as it did in PbTiO₃ and Sn₂P₂S₆.", "The values leave out spin–orbit coupling.", "The remaining notes are on the crystal's structure and ground state.", "The gap in r²SCAN+rVV10 is typically 20 to 30% too narrow, by our tests."], "caution": "Some of these results are doubtful; see the notes after them.", "values": {"powder_d_pm_per_V": 5.15, "largest_d_with_pump_and_harmonic_polarised_alike_pm_per_V": 6.61, "light_polarised_for_that_d": "at θ = 26° from z, at any φ", "d_pm_per_V": {"d33": 6.49, "d31": 3.67}, "refractive_indices_for_light_polarised": {"across c": 2.317, "along c": 2.266}, "miller_ratio_pm_per_V": 0.065}, "structure": {"cell": {"a": 9.921, "c": 6.36}, "sites": [["Ba", "8c", 0.1002, 0.2979, 0], ["Sn", "2a", 0, 0, 0.4881], ["S", "2a", 0, 0, 0.0888], ["S", "8c", 0.0968, 0.2942, 0.499]], "relaxed_in": "r²SCAN+rVV10", "starting_structure": "a calculated one from the Alexandria database"}, "ground_state": {"method": "r²SCAN+rVV10", "program": "dft", "energy_above_hull_meV_per_atom": 41, "magnetic_order": "none"}, "notes_on_the_results": {"notes": ["A polar vibration, at 6i cm⁻¹, is too near zero to tell whether the crystal would distort."]}, "run_times": {"this_property": ["r²SCAN DFPT Raman tensors and χ⁽²⁾ with their ground state (10 atoms, 4×4×4 k-mesh, 6×6×6 k-mesh for the density and further k-points of its own for the field's response): 85 s on 16 vCPUs (AMD EPYC)."]}}